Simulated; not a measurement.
{"series": "Selective deposition: a molecule's loss from a layer of benzotriazole on each surface, by heat", "what_changes": "the surface", "about": "These values are gathered from the members' own records, and the series may have further members that aren't given here. A pair of members is compared in the methods that have both. The methods disagree on it if two put it in opposite orders, each by more than any stated margin, and it's otherwise too close to tell if one is within that margin. Signs are counted likewise. A percentage is null where the mean size is within the margin. Agreement between methods doesn't show that they're right.", "quantities": [{"quantity": "the energy of the fastest reaction's top, from the reactants, in eV", "methods_and_checks": ["Each member is the first loss from one small, full layer, of a molecule from its better-held half (or of the nearest pairs, for a disulfide). A molecule's going back as it came is left out of the losses by heat. Which sorts were searched depends on what lies near those molecules, such as a proton of the face's, so a difference between members may be their packings' doing. A lower path, or another reaction altogether, may exist. Plane-wave PAW DFT on slabs in the DFT code. Learned potentials proposed the structures, r²SCAN+rVV10 converged them, and any other method is a single point on those. Energies have no zero-point terms. The fastest of the searched reactions is taken for each member, by transition-state theory at 250 °C and 10 Pa, so its sort can change along the series. No rate can exceed the gas's collisions with a site. A star marks what is bound to the surface, and an amorphous face is one small patch, whose sites may not be typical. A product can fall back until its by-product leaves, or until a further step uses it up, which is assumed to take a second. An H atom that splits off an arriving molecule on a metal is assumed not to return. This method's transition states missed our check against measurements: r²SCAN+rVV10 put 18 of 19, mostly of small molecules on silicon and metals, lower against the gas than experiments do, and was off by 0.38 eV on average (76% of their mean size, or 3.7 decades in a rate at 250 °C), and rev-vdW-DF2 by 0.30 eV (59%). A second check judged r²SCAN+rVV10's mean errors by pass marks that we fixed beforehand. Its measurements are mostly of small molecules, and its desorptions mostly of weakly bound ones, near 200 K. The 55 free-energy barriers to desorption from metals were 22% off, mostly too high, which passes, but is no better than guessing one value for all (rev-vdW-DF2 was 30% off, mostly too low, and misses). Without Au and Ag r²SCAN+rVV10's error is 32%, which would miss. The 31 on bare oxides and graphite were 18% off, which passes (rev-vdW-DF2 was 29% off, and misses). The 20 prefactors of desorption were 1.5 decades off, mostly too high, which only just passes, but is no better than guessing one value for all. The 16 free-energy barriers to a first reaction on metals were 26% off, mostly too low, which misses (rev-vdW-DF2 was 26% off, mostly too low, and misses). The 14 free-energy barriers to a layer's decomposition on metals were 51% off, mostly too high, which misses, and is no better than guessing one value for all (rev-vdW-DF2 was 50% off, and misses). The worst was four times too high, in a perfect layer that left its fragments no free site, and 3 more layers gave no value. The 10 chances that a precursor reacts at a collision were 4.2 decades off, too high in 8, which misses, and is no better than guessing one value for all (rev-vdW-DF2 was 4.0 decades off, too high in 8, and misses). About half of those references are our estimates from the dose that saturates a face, whereas the calculation is for its best site. The 12 chances that H₂ or CH₄ reacts at a collision with a metal were 1.6 decades off, too high in 12, which passes (rev-vdW-DF2 was 1.0 decades off, too high in 10, and passes). The 43 full layers' densities were 27% off, which misses. On metals the outcome was right for 42 of 43 molecules that react on heating, and 18 of 27 that leave whole, which misses. Another 5 of its slowest cases hadn't ended. No rate was checked for a precursor of Mo, Ru or Hf, on a native oxide, or for any precursor on a layer. These are calculated steps on ideal slabs, and no forecast of whether or where a film grows, even where the methods agree. A rule that we built on such steps called 22 of 50 published cases of selective deposition rightly (44%), where always saying “no selectivity” gets 25."], "members": [{"member": "amorphous Al₂O₃ with 7.2 OH per nm²", "note": "C₆H₄N₃* + H* → benzotriazole. In r²SCAN+rVV10 its products lie 1.38 eV above that top, which can matter more to its rate. The layer is crowded, in that its weakest molecule gains 0.5 eV less than a lone one in r²SCAN+rVV10. Any one molecule's loss can relieve that, so a fast loss may only thin the layer.", "r²SCAN+rVV10": 0.04, "rev-vdW-DF2": 0.05, "optB88-vdW": 0.1, "HSE06-D3(BJ)": 0.07, "ωB97M-V": 0.16}, {"member": "amorphous HfO₂ with 6.7 OH per nm²", "note": "C₆H₄N₃* + H* → benzotriazole. In r²SCAN+rVV10 its products lie 0.76 eV above that top, which can matter more to its rate. The layer is crowded, in that its weakest molecule gains 0.4 eV less than a lone one in r²SCAN+rVV10. Any one molecule's loss can relieve that, so a fast loss may only thin the layer.", "r²SCAN+rVV10": 0.4, "rev-vdW-DF2": 0.34, "optB88-vdW": 0.36, "HSE06-D3(BJ)": 0.39, "ωB97M-V": 0.53}, {"member": "amorphous SiO₂ with 4.1 OH per nm²", "note": "C₆H₄N₃* + H* → benzotriazole. One of its bonds parts where no saddle was located, so its saddle is that of another stage. In r²SCAN+rVV10 its products lie 0.94 eV above that top, which can matter more to its rate. The layer is crowded, in that its weakest molecule gains 0.4 eV less than a lone one in r²SCAN+rVV10. Any one molecule's loss can relieve that, so a fast loss may only thin the layer.", "r²SCAN+rVV10": 1.81, "rev-vdW-DF2": 1.76, "optB88-vdW": 1.8, "HSE06-D3(BJ)": 1.97, "ωB97M-V": 1.84}, {"member": "amorphous Si₃N₄ with 4.3 NH₂ and 4.3 NH per nm²", "note": "C₆H₄N₃* + H* → benzotriazole. Its saddle is very loose, or another motion's. In r²SCAN+rVV10 its products lie 0.60 eV above that top, which can matter more to its rate. The layer is crowded, in that its weakest molecule gains 0.5 eV less than a lone one in r²SCAN+rVV10. Any one molecule's loss can relieve that, so a fast loss may only thin the layer.", "r²SCAN+rVV10": 3.16, "rev-vdW-DF2": 2.97, "optB88-vdW": 2.95, "HSE06-D3(BJ)": 3.22, "ωB97M-V": 3.17}], "agreement": {"margin": 0.03, "all methods": {"on_each_member's_sign": {"agree": 4, "disagree": 0}, "on_each_pair's_order": {"agree": 6, "disagree": 0}}, "rev-vdW-DF2 against r²SCAN+rVV10": {"on_each_member's_sign": {"agree": 4, "disagree": 0}, "on_each_pair's_order": {"agree": 6, "disagree": 0}, "mean_difference": -0.0725, "mean_absolute_difference_as_percent_of_the_mean_size": 5.7, "mean_absolute_difference_in_changes_between_members_as_percent_of_their_mean_size": 5.7}, "optB88-vdW against r²SCAN+rVV10": {"on_each_member's_sign": {"agree": 4, "disagree": 0}, "on_each_pair's_order": {"agree": 6, "disagree": 0}, "mean_difference": -0.05, "mean_absolute_difference_as_percent_of_the_mean_size": 5.9, "mean_absolute_difference_in_changes_between_members_as_percent_of_their_mean_size": 7.8}, "HSE06-D3(BJ) against r²SCAN+rVV10": {"on_each_member's_sign": {"agree": 4, "disagree": 0}, "on_each_pair's_order": {"agree": 6, "disagree": 0}, "mean_difference": 0.06, "mean_absolute_difference_as_percent_of_the_mean_size": 4.8, "mean_absolute_difference_in_changes_between_members_as_percent_of_their_mean_size": 5.0}, "ωB97M-V against r²SCAN+rVV10": {"on_each_member's_sign": {"agree": 4, "disagree": 0}, "on_each_pair's_order": {"agree": 6, "disagree": 0}, "mean_difference": 0.0725, "mean_absolute_difference_as_percent_of_the_mean_size": 5.4, "mean_absolute_difference_in_changes_between_members_as_percent_of_their_mean_size": 4.2}}}, {"quantity": "the fastest reaction's effective free-energy barrier G at 250 °C, in eV, such that its rate for a site is (kT/h) exp(−G/kT)", "methods_and_checks": ["Each member is the first loss from one small, full layer, of a molecule from its better-held half (or of the nearest pairs, for a disulfide). A molecule's going back as it came is left out of the losses by heat. Which sorts were searched depends on what lies near those molecules, such as a proton of the face's, so a difference between members may be their packings' doing. A lower path, or another reaction altogether, may exist. Plane-wave PAW DFT on slabs in the DFT code. Learned potentials proposed the structures, r²SCAN+rVV10 converged them, and any other method is a single point on those. Energies have no zero-point terms. The fastest of the searched reactions is taken for each member, by transition-state theory at 250 °C and 10 Pa, so its sort can change along the series. No rate can exceed the gas's collisions with a site. A star marks what is bound to the surface, and an amorphous face is one small patch, whose sites may not be typical. A product can fall back until its by-product leaves, or until a further step uses it up, which is assumed to take a second. An H atom that splits off an arriving molecule on a metal is assumed not to return. This method's transition states missed our check against measurements: r²SCAN+rVV10 put 18 of 19, mostly of small molecules on silicon and metals, lower against the gas than experiments do, and was off by 0.38 eV on average (76% of their mean size, or 3.7 decades in a rate at 250 °C), and rev-vdW-DF2 by 0.30 eV (59%). A second check judged r²SCAN+rVV10's mean errors by pass marks that we fixed beforehand. Its measurements are mostly of small molecules, and its desorptions mostly of weakly bound ones, near 200 K. The 55 free-energy barriers to desorption from metals were 22% off, mostly too high, which passes, but is no better than guessing one value for all (rev-vdW-DF2 was 30% off, mostly too low, and misses). Without Au and Ag r²SCAN+rVV10's error is 32%, which would miss. The 31 on bare oxides and graphite were 18% off, which passes (rev-vdW-DF2 was 29% off, and misses). The 20 prefactors of desorption were 1.5 decades off, mostly too high, which only just passes, but is no better than guessing one value for all. The 16 free-energy barriers to a first reaction on metals were 26% off, mostly too low, which misses (rev-vdW-DF2 was 26% off, mostly too low, and misses). The 14 free-energy barriers to a layer's decomposition on metals were 51% off, mostly too high, which misses, and is no better than guessing one value for all (rev-vdW-DF2 was 50% off, and misses). The worst was four times too high, in a perfect layer that left its fragments no free site, and 3 more layers gave no value. The 10 chances that a precursor reacts at a collision were 4.2 decades off, too high in 8, which misses, and is no better than guessing one value for all (rev-vdW-DF2 was 4.0 decades off, too high in 8, and misses). About half of those references are our estimates from the dose that saturates a face, whereas the calculation is for its best site. The 12 chances that H₂ or CH₄ reacts at a collision with a metal were 1.6 decades off, too high in 12, which passes (rev-vdW-DF2 was 1.0 decades off, too high in 10, and passes). The 43 full layers' densities were 27% off, which misses. On metals the outcome was right for 42 of 43 molecules that react on heating, and 18 of 27 that leave whole, which misses. Another 5 of its slowest cases hadn't ended. No rate was checked for a precursor of Mo, Ru or Hf, on a native oxide, or for any precursor on a layer. These are calculated steps on ideal slabs, and no forecast of whether or where a film grows, even where the methods agree. A rule that we built on such steps called 22 of 50 published cases of selective deposition rightly (44%), where always saying “no selectivity” gets 25."], "members": [{"member": "amorphous Al₂O₃ with 7.2 OH per nm²", "note": "C₆H₄N₃* + H* → benzotriazole. In r²SCAN+rVV10 its products lie 1.38 eV above that top, which can matter more to its rate. In r²SCAN+rVV10 that rate is 10^3.0 s⁻¹. The layer is crowded, in that its weakest molecule gains 0.5 eV less than a lone one in r²SCAN+rVV10. Any one molecule's loss can relieve that, so a fast loss may only thin the layer.", "r²SCAN+rVV10": 1.04, "rev-vdW-DF2": 0.87, "optB88-vdW": 1.16, "HSE06-D3(BJ)": 1.08, "ωB97M-V": 1.19}, {"member": "amorphous HfO₂ with 6.7 OH per nm²", "note": "C₆H₄N₃* + H* → benzotriazole. In r²SCAN+rVV10 its products lie 0.76 eV above that top, which can matter more to its rate. In r²SCAN+rVV10 that rate is 10^6.3 s⁻¹. The layer is crowded, in that its weakest molecule gains 0.4 eV less than a lone one in r²SCAN+rVV10. Any one molecule's loss can relieve that, so a fast loss may only thin the layer.", "r²SCAN+rVV10": 0.7, "rev-vdW-DF2": 0.68, "optB88-vdW": 0.98, "HSE06-D3(BJ)": 0.75, "ωB97M-V": 0.83}, {"member": "amorphous SiO₂ with 4.1 OH per nm²", "note": "C₆H₄N₃* + H* → benzotriazole. One of its bonds parts where no saddle was located, so its saddle is that of another stage. In r²SCAN+rVV10 its products lie 0.94 eV above that top, which can matter more to its rate. In r²SCAN+rVV10 that rate is 10^-7.5 s⁻¹. The layer is crowded, in that its weakest molecule gains 0.4 eV less than a lone one in r²SCAN+rVV10. Any one molecule's loss can relieve that, so a fast loss may only thin the layer.", "r²SCAN+rVV10": 2.13, "rev-vdW-DF2": 2.01, "optB88-vdW": 2.25, "HSE06-D3(BJ)": 2.32, "ωB97M-V": 2.01}, {"member": "amorphous Si₃N₄ with 4.3 NH₂ and 4.3 NH per nm²", "note": "C₆H₄N₃* + H* → benzotriazole. Its saddle is very loose, or another motion's. In r²SCAN+rVV10 its products lie 0.60 eV above that top, which can matter more to its rate. In r²SCAN+rVV10 that rate is 10^-19.4 s⁻¹. The layer is crowded, in that its weakest molecule gains 0.5 eV less than a lone one in r²SCAN+rVV10. Any one molecule's loss can relieve that, so a fast loss may only thin the layer.", "r²SCAN+rVV10": 3.36, "rev-vdW-DF2": 3.07, "optB88-vdW": 3.33, "HSE06-D3(BJ)": 3.54, "ωB97M-V": 3.57}], "agreement": {"margin": 0.05, "all methods": {"on_each_member's_sign": {"agree": 4, "disagree": 0}, "on_each_pair's_order": {"agree": 6, "disagree": 0}}, "rev-vdW-DF2 against r²SCAN+rVV10": {"on_each_member's_sign": {"agree": 4, "disagree": 0}, "on_each_pair's_order": {"agree": 6, "disagree": 0}, "mean_difference": -0.15, "mean_absolute_difference_as_percent_of_the_mean_size": 8.3, "mean_absolute_difference_in_changes_between_members_as_percent_of_their_mean_size": 9.5}, "optB88-vdW against r²SCAN+rVV10": {"on_each_member's_sign": {"agree": 4, "disagree": 0}, "on_each_pair's_order": {"agree": 6, "disagree": 0}, "mean_difference": 0.123, "mean_absolute_difference_as_percent_of_the_mean_size": 7.6, "mean_absolute_difference_in_changes_between_members_as_percent_of_their_mean_size": 10.3}, "HSE06-D3(BJ) against r²SCAN+rVV10": {"on_each_member's_sign": {"agree": 4, "disagree": 0}, "on_each_pair's_order": {"agree": 6, "disagree": 0}, "mean_difference": 0.115, "mean_absolute_difference_as_percent_of_the_mean_size": 6.4, "mean_absolute_difference_in_changes_between_members_as_percent_of_their_mean_size": 6.4}, "ωB97M-V against r²SCAN+rVV10": {"on_each_member's_sign": {"agree": 4, "disagree": 0}, "on_each_pair's_order": {"agree": 6, "disagree": 0}, "mean_difference": 0.0925, "mean_absolute_difference_as_percent_of_the_mean_size": 8.4, "mean_absolute_difference_in_changes_between_members_as_percent_of_their_mean_size": 11.1}}}]}